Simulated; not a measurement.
{"formula": "C12H12Cl3N2Sb", "space_group": "P-1", "property": "spin–orbit splittings at the band edges", "method": {"name": "r²SCAN with spin–orbit coupling", "program": "dft", "known_error": "In our tests on 11 semiconductors with no atom heavier than tellurium, r²SCAN's split-off energies were typically 5% under the measured ones (in Carrier and Wei, arXiv:cond-mat/0403409), while its gaps are usually too narrow, and its spin splittings have had only one test against measurement (Sakano et al., arXiv:1205.3005)."}, "notes": ["The bands, and so the gap, were made self-consistent with spin–orbit coupling, with no atom moved.", "The crystal has an inversion, which with time reversal keeps every level twofold, so no band's spins are split.", "Coordinates of k are in the reciprocal axes of the conventional cell.", "The remaining notes are on the crystal's structure and ground state.", "The gap in r²SCAN+rVV10 is typically 20 to 30% too narrow, by our tests."], "values": {"r²SCAN_gap_without_the_coupling_eV": 2.88, "r²SCAN_gap_with_the_coupling_eV": 2.88, "valence_top_at": "zone-boundary point k = (0.5, 0.5, 0)", "conduction_bottom_at": "zone-boundary point k = (0.5, 0.5, 0)", "valence_spin_splitting_meV": 0, "valence_spin_splitting_coefficient_α_eV_Å": 0, "conduction_spin_splitting_meV": 0, "conduction_spin_splitting_coefficient_α_eV_Å": 0}, "structure": {"cell": {"a": 8.856, "b": 9.083, "c": 9.607, "alpha": 73.62, "beta": 74.04, "gamma": 76.96}, "sites": [["N", "2i", 0.0823, 0.0746, 0.2368], ["N", "2i", 0.2882, 0.2445, 0.7533], ["H", "2i", 0.0619, 0.4329, 0.2785], ["H", "2i", 0.1062, 0.7656, 0.6884], ["H", "2i", 0.1089, 0.3698, 0.8829], ["H", "2i", 0.2665, 0.5769, 0.8512], ["H", "2i", 0.2832, 0.9257, 0.1628], ["H", "2i", 0.3218, 0.419, 0.4012], ["H", "2i", 0.3186, 0.5247, 0.1294], ["H", "2i", 0.3454, 0.6735, 0.4157], ["H", "2i", 0.4685, 0.1125, 0.123], ["H", "2i", 0.4985, 0.2904, 0.3492], ["H", "2i", 0.4799, 0.1322, 0.624], ["H", "2i", 0.4903, 0.3859, 0.0854], ["C", "2i", 0.0212, 0.2132, 0.2689], ["C", "2i", 0.1153, 0.3229, 0.2491], ["C", "2i", 0.2305, 0.3655, 0.8167], ["C", "2i", 0.2401, 0.0395, 0.1868], ["C", "2i", 0.2788, 0.2903, 0.1937], ["C", "2i", 0.3184, 0.4802, 0.7987], ["C", "2i", 0.3414, 0.1439, 0.1643], ["C", "2i", 0.3821, 0.4086, 0.1692], ["C", "2i", 0.429, 0.4046, 0.3135], ["C", "2i", 0.438, 0.2319, 0.6732], ["C", "2i", 0.4661, 0.6584, 0.3496], ["C", "2i", 0.4737, 0.471, 0.7115], ["Sb", "2i", 0.0836, 0.0838, 0.783], ["Cl", "2i", 0.0477, 0.6914, 0.3826], ["Cl", "2i", 0.22, 0.814, 0.9548], ["Cl", "2i", 0.2635, 1.0027, 0.5698]], "relaxed_in": "r²SCAN+rVV10", "starting_structure": "a measured one from the Crystallography Open Database"}, "ground_state": {"method": "r²SCAN+rVV10", "program": "dft", "energy_above_hull_meV_per_atom": 190, "magnetic_order": "none"}, "notes_on_the_results": {"notes": ["Without the coupling, neither edge is a threefold level that lies clear of the other bands, so no split-off energy is given."]}, "run_times": {"this_property": ["r²SCAN single point, 2 runs (60 atoms): 10 s (12 k-points) and 23 s (60 k-points) on 16 vCPUs (AMD EPYC).", "r²SCAN single point with band energies, 3 runs (60 atoms, 12 k-points): from 14 s (bands at 45 k-points) to 35 s (bands at 69 k-points) on 16 vCPUs (AMD EPYC), summing to 68 s.", "r²SCAN+SOC single point with band energies (60 atoms, 12 k-points, with a search for the band edges over many further k-points): 34 s on 16 vCPUs (AMD EPYC).", "Together these used 36 vCPU-minutes."]}}